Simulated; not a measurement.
{"formula": "TlSr2TaO6", "space_group": "P2_1/c", "property": "orbital make-up of the electronic states", "method": {"name": "r²SCAN, with Löwdin's projections of the states", "program": "our DFT code", "known_error": "In our tests on 61 crystals, our DFT code and VASP agreed within 0.05 eV on a centre and 1 point on a share nine times in ten, but another choice of orbitals often changes a share by 10 to 60% of itself, and typically moves a centre by 0.1 eV, or by 0.3 for an early metal's d and 0.7 for a metal's p."}, "notes": ["Our DFT code projects the states on free atoms' orbitals, made orthogonal by Löwdin's method, and our own script averages over energy, so counts and shares are approximate.", "A shell's centre is the mean energy of the middle 80% of its filled states, over all its element's atoms, and its marks are the means around their 10% and 90% points. Its count includes its share of the bonds, so a formally empty shell has one too.", "What a shell has below the lowest energy that is counted, as in the 2s bands of N, O and F, is left out, so its count can be short.", "Energies are from the valence-band top, and states are counted down to −12 eV, or −17 for Tl 6s. A shell may have gaps between its marks, so its centre is a mean and needn't be a level. Weight in a distant band can pull a mark far out, and the centre too.", "The shares of the highest filled and the lowest empty state are means over any states that are degenerate with them. Those within 0.3 eV can differ, since a flatter band nearby can outweigh that state.", "The rest of the states lies in shells that aren't named, such as most elements' outer s, or in no orbital, as between the atoms. Most metals' empty p shells aren't projected on, so their neighbours' counts and shares take in part of that weight.", "The empty d shell of Sr is projected on for the shares, and not for the counts.", "The d shell of Sr is wide enough to take in part of the neighbours' states, so its weight in the filled states can be too high.", "These states are calculated without spin–orbit coupling, which would split Ta 5d and Tl 6p.", "The remaining notes are on the crystal's structure and ground state.", "The gap in r²SCAN is typically 20 to 30% too narrow, by our tests."], "values": {"filled_shells": {"Tl 6s": {"electrons_per_atom": 0.8, "centre_eV": -5.66, "lower_mark_eV": -6.0, "upper_mark_eV": -3.5}, "Tl 6p": {"electrons_per_atom": 0.7, "centre_eV": -3.07, "lower_mark_eV": -4.0, "upper_mark_eV": -1.1}, "Ta 5d": {"electrons_per_atom": 2.4, "centre_eV": -3.2, "lower_mark_eV": -4.4, "upper_mark_eV": -2.2}, "O 2p": {"electrons_per_atom": 5.1, "centre_eV": -1.72, "lower_mark_eV": -4.0, "upper_mark_eV": -0.3}}, "shares_within_0.3_eV_of_the_valence_band_top_percent": {"O 2p": 93, "Sr 4d": 1, "the rest": 5}, "shares_within_0.3_eV_of_the_conduction_band_bottom_percent": {"Tl 6s": 42, "Ta 5d": 22, "O 2p": 22, "Sr 4d": 1, "the rest": 13}, "shares_of_the_highest_filled_state_percent": {"O 2p": 93, "the rest": 7}, "shares_of_the_lowest_empty_state_percent": {"Tl 6s": 43, "Ta 5d": 24, "O 2p": 18, "Sr 4d": 1, "the rest": 14}}, "structure": {"cell": {"a": 5.786, "b": 5.888, "c": 10.042, "beta": 125.12}, "sites": [["Tl", "2a", 0, 0, 0], ["Sr", "4e", 0.2583, 0.0415, 0.749], ["Ta", "2d", 0.5, 0, 0.5], ["O", "4e", 0.1818, 0.0274, 0.2662], ["O", "4e", 0.2653, 0.693, 0.0413], ["O", "4e", 0.358, 0.2255, 0.0479]], "relaxed_in": "r²SCAN", "starting_structure": "a calculated one from the Alexandria database"}, "ground_state": {"method": "r²SCAN", "program": "our DFT code", "energy_above_hull_meV_per_atom": 0, "magnetic_order": "none"}, "run_times": {"this_property": ["Our DFT code, r²SCAN single point with density of states, 2 runs (20 atoms, 75 k-points, 700-point k-mesh for the density of states): 31 to 43 s each on 16 vCPUs.", "Of these, the runs added for the analysis of the shells (methods run: r²SCAN) used 11 vCPU-minutes.", "Of these, the runs added for the analysis of the band edges (methods run: r²SCAN) used 8.3 vCPU-minutes.", "A calculation may also rest on runs that weren't added for it."]}}